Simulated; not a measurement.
{"formula": "Sr3Pt5In6", "space_group": "Pmmn", "property": "relaxed structure and formation energy", "method": {"name": "r²SCAN", "program": "our DFT code", "known_error": "On alloys and other crystals with few anions or none in our tests, it missed measured formation enthalpies by 0.05 eV per atom and volumes by 1.5% on average. Its competing phases and elements may have used any of our builds. Put on one zero, their energies agreed within 0.13 meV per atom in nine of ten, but about one magnetic run in fifty ended in another state."}, "notes": ["A learned potential took the relaxation's first steps, and DFT finished it. No distortion of lower symmetry was looked for, except any that an order of spins or orbitals brings, so the crystal may be unstable against one.", "The values with spin–orbit coupling rest on a further run, with no atom moved. All the others leave it out. In our tests on six compounds, our DFT code and VASP differed by 0.01 eV per atom on average in the coupling's effect on the formation energy.", "The hull is built from a list of measured and predicted phases of these elements, in the same method. Most of those were relaxed by a learned potential and then loosely by DFT, which in a few left the potential's cell as it was.", "In our tests the cohesive energies of 22 transition metals missed by 0.4 eV per atom on average, and a compound carries its elements' errors in proportion.", "The states at the Fermi level are averaged over about 0.1 eV.", "A label such as Sr1 counts that element's sites, in the structure's order.", "The formation energy is relative to fcc Sr (ferromagnetic in r²SCAN, unlike the real metal; the moments lower that metal by about 8 meV per Sr atom), fcc Pt and tetragonal In.", "Our list of phases has no other structure of this formula, so none was compared."], "values": {"formation_energy_eV_per_atom": -0.788, "energy_above_hull_meV_per_atom": 28, "cohesive_energy_eV_per_atom": 4.23, "band_gap_eV": 0.0, "states_at_fermi_level_per_eV_per_atom": 0.5, "unenhanced_sommerfeld_coefficient_mJ_per_K2_per_mol_of_atoms": 1.18, "density_g_per_cm3": 10.16, "volume_Å3_per_atom": 22.5, "magnetic_order": "none", "formation_energy_with_spin_orbit_eV_per_atom": -0.763, "band_gap_with_spin_orbit_eV": 0.0, "states_at_fermi_level_with_spin_orbit_per_eV_per_atom": 0.48, "dimensions_of_bonding": 3, "is_polar": false, "nearest_neighbours_Å": {"Pt–In": 2.74, "Sr–In": 3.17, "Sr–Pt": 3.18}, "neighbours": {"Sr1": "6 Pt (2 at 3.18 and 4 at 3.44 Å) and 10 In at 3.60 to 3.95 Å", "Sr2": "8 In at 3.17 to 3.47 Å and 6 Pt (2 at 3.22, 2 at 3.27 and 2 at 3.58 Å)", "Pt1": "6 In (2 at 2.84, 2 at 2.86 and 2 at 3.03 Å), 2 Pt at 2.93 Å and 4 Sr at 3.58 Å", "Pt2": "5 In (4 at 2.80 and 1 at 2.85 Å), 2 Pt at 2.93 and 3.16 Å and 3 Sr (1 at 3.18 and 2 at 3.27 Å)", "Pt3": "5 In at 2.74 to 2.86 Å and 4 Sr (2 at 3.22 and 2 at 3.44 Å)", "In1": "6 Pt (4 at 2.80 and 2 at 3.03 Å), 2 In at 3.10 Å and 2 Sr at 3.17 Å", "In2": "4 Pt (2 at 2.78 and 2 at 2.84 Å), 4 In at 3.12 Å and 4 Sr (2 at 3.47 and 2 at 3.84 Å) [1 more In at 3.72 Å]", "In3": "4 Pt (2 at 2.74 and 2 at 2.86 Å), 2 In at 3.12 Å and 4 Sr (2 at 3.31, 1 at 3.36 and 1 at 3.60 Å) [2 more In at 3.51 Å]", "In4": "4 Pt (2 at 2.80, 1 at 2.81 and 1 at 2.85 Å), 3 In (1 at 3.10 and 2 at 3.43 Å) and 5 Sr (2 at 3.26, 1 at 3.41 and 2 at 3.67 Å)"}, "lowest_mixture_of_other_formulas": [{"formula": "Sr2Pt3In4", "space_group": "P-62m", "share_of_atoms": 0.643, "formation_energy_eV_per_atom": -0.817, "structure_is_from": "the Materials Project"}, {"formula": "SrPt2In2", "space_group": "P2_1/m", "share_of_atoms": 0.357, "formation_energy_eV_per_atom": -0.813, "structure_is_from": "Alexandria"}], "energy_above_that_mixture_meV_per_atom": 28}, "structure": {"origin_choice": 2, "cell": {"a": 4.536, "b": 13.822, "c": 10.048}, "sites": [["Sr", "2a", 0.25, 0.25, 0.2279], ["Sr", "4e", 0.25, 0.5519, 0.2516], ["Pt", "2a", 0.25, 0.25, 0.7065], ["Pt", "4e", 0.25, 0.1358, 0.9526], ["Pt", "4e", 0.25, 0.5916, 0.6354], ["In", "2b", 0.25, 0.75, 0.0935], ["In", "2b", 0.25, 0.75, 0.4641], ["In", "4e", 0.25, 0.0961, 0.5168], ["In", "4e", 0.25, 0.5682, 0.9128]], "relaxed_in": "r²SCAN", "before_relaxation": {"source": "a calculated one from the Alexandria database", "space_group": "Pmmn", "origin_choice": 2, "cell": {"a": 4.562, "b": 13.932, "c": 10.153}, "sites": [["Sr", "2a", 0.25, 0.25, 0.2275], ["Sr", "4e", 0.25, 0.5523, 0.2515], ["Pt", "2a", 0.25, 0.25, 0.7057], ["Pt", "4e", 0.25, 0.1352, 0.9511], ["Pt", "4e", 0.25, 0.5922, 0.6375], ["In", "2b", 0.25, 0.75, 0.0934], ["In", "2b", 0.25, 0.75, 0.4652], ["In", "4e", 0.25, 0.095, 0.5164], ["In", "4e", 0.25, 0.5686, 0.9127]]}}, "notes_on_the_results": {"notes": ["No lower state came from starting with parallel or opposed spins."]}, "run_times": {"relaxation_and_ground_state": ["The learned potential PET-MAD, first guess at the structure, which DFT may not use (28 atoms): 19 s on 4 vCPUs (Intel Xeon).", "Our DFT code, r²SCAN single point (28 atoms, 16 k-points, spin-polarised): 47 s on 4 vCPUs (Intel Xeon).", "Our DFT code, r²SCAN single point, 15 runs: from 7 s (28 atoms, 72 k-points, light settings) to 65 s (28 atoms, 60 k-points, spin-polarised, light settings) on 16 vCPUs, summing to 8.5 min.", "Our DFT code, r²SCAN relaxation, 2 runs (28 atoms, 5 steps): 33 s (72 k-points) and 79 s (144 k-points) on 16 vCPUs (Intel Xeon).", "Our DFT code, r²SCAN single point with band energies (28 atoms, 72 k-points, bands at 102 k-points): 73 s on 16 vCPUs (Intel Xeon).", "Our DFT code, r²SCAN single point with density of states (28 atoms, 63 k-points, 504-point k-mesh for the density of states): 25 s on 16 vCPUs (AMD EPYC).", "Our DFT code, r²SCAN+SOC single point with density of states (28 atoms, 63 k-points, 504-point k-mesh for the density of states): 1.8 min on 16 vCPUs (AMD EPYC).", "Together these used 3.7 vCPU-hours."]}}